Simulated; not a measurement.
{"material": "amorphous Nb₅₉Ti₃₂Ge₉ oxide", "family": "optical oxide films and glasses", "design": {"base": "Nb", "second": "Ge", "second_percent": 9, "third": "Ti", "third_percent": 32, "fourth": null, "fourth_percent": 0}, "nominal_atomic_percent": {"Ge": 2.73, "Nb": 17.91, "O": 69.65, "Ti": 9.71}, "method": "One cell of this glass, which learned potentials quenched from the melt and DFT then relaxed. One cell's values scatter about the glass's. Springs kept the hot anions from pairing. So fast a quench leaves more disorder than a real glass has, and the composition may really crystallise or unmix. VASP then calculated the cells in r²SCAN+rVV10 at one k-point, without spin. A cell counts as relaxed if no force is over 0.15 eV/Å. A learned potential proposes how the ions follow a strain or a field, and directions in which it slides are pinned. That can leave one cell's modulus a fifth too high. The moduli are Voigt's averages, an upper bound. Neighbours are counted within 1.32 times the cation's usual distance to its three nearest anions, and their means are over the cations. The mean bond length averages each kind of bond's median. The formation energy is from the elements' crystals and molecules, whose runs had their own cutoff and k-meshes, with no correction. The electrons' responses are plain r²SCAN's. The spectrum is of independent electrons on a finer mesh, with the empty bands raised by HSE06's shift. Tauc's line is fitted where α is 30,000 to 200,000 per cm, and no gap is given where it ends well below the cells' lowest transitions. The index is at 633 nm, from ε∞ in a finite field, with that spectrum's dispersion.", "check_against_measurements": {"summary": "Against measurements on dense films and bulk glasses of oxides and oxynitrides, this method's mean error, and its root-mean-square error in a change, were: density 1% low and 5% (45 cases); Young's modulus 18% low and 21% (29 cases); index 1% high and 3% (34 cases); dielectric constant κ 3% low and 37% (76 cases); Tauc gap 13% low and 23% (31 cases, and 1 with no value). Over amorphous materials of all sorts, they were 1% high and 2% for 50 bond lengths, and 1% high and 13% for 53 coordination numbers. No formation energy or thermal conductivity was compared.", "properties": {"density": {"bar": "met", "least_change_taken_as_resolved": "12%"}, "Young's modulus": {"bar": "missed, with an error in a change of 21% (23% among films), against a bar of 11% and 64% for predicting no change", "least_change_taken_as_resolved": "26%"}, "refractive index": {"bar": "missed, with an error in a change of 4.1% among films, against a bar of 3.5% and 19% for predicting no change", "least_change_taken_as_resolved": "7%"}, "dielectric constant κ": {"bar": "missed, with an error in a change of 37% (45% among films), against a bar of 15% and 90% for predicting no change", "least_change_taken_as_resolved": "57%"}, "Tauc gap": {"bar": "missed, with an error in a change of 23%, against a bar of 9% and 39% for predicting no change", "least_change_taken_as_resolved": "26%"}, "mean bond length": {"bar": "missed, with an error in a change of 2.7% among films, against a bar of 2% and 22% for predicting no change", "least_change_taken_as_resolved": "4%"}, "mean coordination number": {"bar": "missed, with an error in a change of 13% (15% among films), against a bar of 10% and 69% for predicting no change", "least_change_taken_as_resolved": "17%"}}}, "atoms_in_the_cell": {"Ge": 3, "Nb": 18, "O": 71, "Ti": 10}, "density_g_per_cm3": 4.31, "youngs_modulus_gpa": 94.79, "mean_coordination": 5.581, "mean_bond_length_angstrom": 1.944, "formation_energy_ev_per_atom": -2.876, "static_dielectric_constant": 26.86, "refractive_index": 2.244, "tauc_gap_ev": 4.023, "bulk_modulus_gpa": 81.992, "shear_modulus_gpa": 36.254, "electronic_dielectric_constant": 4.755, "hse06_gap_between_levels_at_gamma_ev": 4.045, "failures": [], "structure_from_the_learned_potential": {"cubic_cell_side_angstrom": 11.127, "positions_angstrom": {"Ge": [[10.713, 7.208, 6.941], [6.092, 5.427, 6.795], [1.265, 3.484, 4.881]], "Nb": [[8.861, 1.821, 0.317], [11.11, 8.536, 0.776], [1.222, 6.653, 3.838], [5.501, 6.934, 2.24], [4.051, 4.087, 2.78], [5.993, 0.877, 2.173], [8.773, 6.36, 4.475], [7.692, 9.56, 0.818], [2.662, 0.232, 1.216], [7.67, 10.974, 6.745], [0.239, 0.298, 5.55], [1.638, 10.698, 8.92], [3.545, 2.416, 7.845], [7.389, 4.233, 2.348], [5.962, 8.656, 5.507], [2.48, 5.894, 0.302], [7.064, 3.011, 8.401], [10.348, 4.355, 7.722]], "O": [[11.041, 9.479, 10.122], [10.212, 2.919, 10.771], [1.549, 5.23, 5.032], [6.671, 6.803, 5.849], [1.631, 0.656, 3.089], [1.415, 1.889, 0.917], [4.637, 5.802, 7.619], [3.172, 9.973, 2.323], [7.333, 6.07, 3.159], [2.859, 5.89, 9.611], [9.39, 6.115, 6.333], [6.752, 7.991, 1.268], [9.826, 1.481, 1.877], [0.55, 0.956, 9.691], [7.619, 2.718, 10.078], [1.905, 9.122, 7.881], [1.855, 5.868, 2.348], [8.409, 4.091, 4.13], [2.703, 3.925, 7.12], [10.191, 1.647, 4.508], [2.693, 10.669, 10.574], [5.73, 3.117, 3.274], [2.896, 0.585, 8.033], [0.368, 3.28, 8.489], [2.678, 2.692, 9.59], [10.156, 6.818, 0.387], [1.353, 1.902, 5.706], [1.731, 10.27, 5.159], [5.137, 3.027, 8.599], [0.849, 4.735, 11.049], [4.473, 1.799, 6.228], [10.712, 3.798, 5.814], [10.744, 10.321, 3.796], [0.888, 10.17, 1.349], [4.451, 5.699, 3.528], [4.075, 6.952, 1.085], [2.726, 6.989, 6.569], [8.716, 0.098, 10.888], [5.932, 5.008, 1.49], [2.976, 3.299, 4.024], [6.739, 9.43, 7.232], [1.535, 7.547, 0.266], [0.456, 7.921, 5.643], [7.756, 10.819, 2.586], [7.526, 1.627, 5.341], [8.785, 4.44, 1.188], [4.28, 9.126, 6.016], [9.838, 8.261, 7.98], [0.279, 11.064, 7.319], [0.528, 5.903, 7.704], [10.361, 6.102, 3.689], [3.371, 4.271, 1.048], [8.882, 10.908, 8.176], [4.243, 1.342, 1.471], [0.463, 8.15, 2.663], [6.776, 1.248, 7.693], [2.438, 8.119, 4.129], [7.072, 10.081, 4.923], [9.354, 9.145, 1.678], [6.063, 10.645, 0.83], [5.445, 0.689, 3.889], [9.321, 10.701, 5.652], [6.064, 3.938, 5.865], [8.706, 8.185, 4.29], [0.51, 3.415, 3.257], [5.496, 8.159, 3.693], [7.116, 4.916, 8.115], [8.108, 8.852, 10.233], [8.792, 3.088, 7.233], [7.286, 2.257, 1.56], [9.56, 5.09, 9.314]], "Ti": [[1.497, 9.68, 3.252], [9.435, 9.526, 9.192], [0.365, 1.822, 2.507], [1.012, 2.596, 10.268], [9.097, 2.817, 5.277], [8.922, 10.01, 3.853], [5.768, 2.239, 5.089], [2.414, 8.677, 6.135], [10.136, 5.088, 11.037], [2.846, 5.682, 7.76]]}}, "structure_relaxed_by_dft": {"cubic_cell_side_angstrom": 11.053, "positions_angstrom": {"Ge": [[10.579, 7.222, 6.933], [5.795, 5.192, 6.805], [1.392, 3.509, 5.104]], "Nb": [[8.887, 1.769, 0.307], [0.042, 8.551, 0.774], [1.317, 6.605, 3.761], [5.47, 6.872, 2.265], [4.076, 3.947, 2.717], [6.037, 0.903, 2.268], [8.834, 6.237, 4.367], [7.642, 9.515, 0.796], [2.714, 0.335, 1.242], [7.621, 10.861, 6.542], [0.259, 0.231, 5.568], [1.543, 10.691, 8.958], [3.397, 2.501, 7.742], [7.362, 4.172, 2.315], [5.811, 8.566, 5.549], [2.546, 5.879, 0.222], [6.885, 2.855, 8.284], [10.124, 4.293, 7.679]], "O": [[11.017, 9.483, 10.012], [10.121, 3.021, 10.772], [1.654, 5.311, 5.073], [6.186, 6.729, 6.081], [1.748, 0.662, 3.102], [1.456, 1.949, 0.985], [4.206, 4.758, 7.339], [3.238, 9.925, 2.29], [7.236, 5.998, 3.245], [2.836, 5.887, 9.421], [9.27, 6.12, 6.278], [6.754, 7.949, 1.315], [9.85, 1.506, 1.87], [0.539, 1.042, 9.737], [7.651, 2.424, 9.849], [1.931, 9.123, 7.879], [1.909, 5.835, 2.261], [8.498, 4.055, 3.989], [2.114, 3.736, 6.899], [10.224, 1.578, 4.456], [2.727, 10.721, 10.522], [5.793, 2.991, 3.274], [2.773, 0.747, 8.027], [0.148, 3.228, 8.526], [2.554, 3.021, 9.468], [10.088, 6.885, 0.318], [1.356, 1.755, 5.636], [1.774, 10.174, 5.169], [5.062, 2.633, 8.692], [0.831, 4.78, 10.945], [4.26, 2.032, 6.101], [10.665, 3.795, 5.806], [10.756, 10.253, 3.759], [0.942, 10.166, 1.331], [4.42, 5.578, 3.475], [4.092, 6.924, 1.033], [3.016, 6.984, 6.732], [8.842, 0.019, 10.796], [5.9, 4.944, 1.474], [3.014, 3.288, 4.027], [6.638, 9.38, 7.17], [1.552, 7.517, 0.234], [0.532, 7.853, 5.68], [7.741, 10.802, 2.562], [7.674, 1.524, 5.035], [8.707, 4.577, 1.159], [4.2, 9.271, 5.967], [9.711, 8.345, 7.902], [0.192, 10.965, 7.382], [0.465, 5.893, 7.682], [10.409, 6.004, 3.565], [3.368, 4.24, 0.983], [8.632, 10.986, 8.112], [4.281, 1.451, 1.56], [0.542, 8.132, 2.635], [6.493, 1.308, 7.063], [2.506, 8.053, 4.142], [7.085, 9.846, 4.835], [9.315, 9.127, 1.71], [6.068, 10.656, 0.819], [5.42, 0.615, 3.96], [9.316, 10.52, 5.607], [6.282, 3.833, 5.79], [8.774, 8.06, 4.215], [0.606, 3.426, 3.406], [5.393, 8.078, 3.7], [6.792, 4.765, 8.207], [8.058, 8.828, 10.123], [8.649, 3.059, 7.106], [7.325, 2.26, 1.488], [9.374, 5.162, 9.22]], "Ti": [[1.61, 9.648, 3.241], [9.35, 9.641, 9.143], [0.416, 1.856, 2.662], [1.007, 2.741, 10.309], [9.089, 2.763, 5.169], [8.938, 9.888, 3.763], [5.807, 2.118, 5.188], [2.41, 8.636, 6.182], [10.028, 5.162, 10.921], [2.503, 5.564, 7.606]]}}, "run_times": ["melt and quench on the learned potential PET-MAD-S 1.6 (with VASP's single points, to correct its pressure), 6 runs (99 to 102 atoms): 12,163 to 13,301 s each on 4 vCPUs (AMD EPYC).", "r²SCAN+rVV10 relaxation in VASP, 6 runs (99 to 102 atoms): 590 to 6,457 s each on 16 vCPUs (AMD EPYC).", "r²SCAN response to a field in VASP, 4 runs (99 to 102 atoms): 2,858 to 5,239 s each on 16 vCPUs (AMD EPYC).", "r²SCAN+rVV10 force constants in VASP, 4 runs (99 to 102 atoms): 1,284 to 1,842 s each on 16 vCPUs (AMD EPYC).", "r²SCAN+rVV10 elastic constants in VASP, 6 runs (99 to 102 atoms): 1,847 to 3,313 s each on 16 vCPUs (AMD EPYC).", "HSE06 levels in VASP, 4 runs (99 to 102 atoms): 208 to 607 s each on 16 vCPUs (AMD EPYC, Intel Xeon).", "r²SCAN optical spectrum in VASP, 4 runs (99 to 102 atoms): 857 to 1,585 s each on 16 vCPUs (AMD EPYC, Intel Xeon).", "r²SCAN response to a field in VASP (again, by damped steps, as the Born charges had missed their sum rule), 3 runs (99 to 102 atoms): 3,421 to 7,764 s each on 16 vCPUs (AMD EPYC, Intel Xeon)."]}